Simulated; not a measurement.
{"formula": "MgCo6Ga6", "space_group": "Immm", "property": "electric field gradients and quadrupole couplings", "method": {"name": "r²SCAN", "program": "dft", "known_error": "In our tests on 74 crystals, none a known magnet or with a U, 83 quadrupole couplings lay typically 10% from the measured ones, but small ones can be far off, and in four salts with nearly degenerate d orbitals Fe's Mössbauer splittings were mostly 1.6 to 3 times too large."}, "notes": ["The gradients are for atoms at rest. Vzz is the tensor's principal value of largest size. A coupling is the size of eQVzz/h, for the isotope's tabulated quadrupole moment Q (Stone, IAEA, INDC(NDS)-0833, 2021). A site's number counts its element's sites in the structure's order.", "The gradients are those of the magnetic state, whose order, uneven filling of the orbitals or slight distortion can give a site a gradient or an asymmetry that the structure's symmetry forbids. Where it makes a site's atoms differ, the largest is given. An NQR line leaves out the hyperfine field of that order, which would split it.", "The remaining notes are on the crystal's structure and ground state.", "r²SCAN puts the magnetic metals Cr, Fe and Co too low in energy beside many of their compounds, so one that has been made can seem unstable, most of all where that element is among its competing phases.", "r²SCAN can give a metal moments that are too large, or that the real one lacks, and can choose the wrong order."], "caution": "Some of these results are doubtful; see the notes after them.", "values": {"sites": {"Mg": {"Vzz_1e21_V_per_m2": 0.33, "asymmetry": 0.91, "isotope": "25Mg", "quadrupole_coupling_size_MHz": 1.58, "highest_NQR_line_MHz": 0.424}, "Co1": {"Vzz_1e21_V_per_m2": -1.45, "asymmetry": 0.7, "isotope": "59Co", "quadrupole_coupling_size_MHz": 14.8, "highest_NQR_line_MHz": 3.0}, "Co2": {"Vzz_1e21_V_per_m2": -2.51, "asymmetry": 0.57, "isotope": "59Co", "quadrupole_coupling_size_MHz": 25.5, "highest_NQR_line_MHz": 5.27}, "Ga1": {"Vzz_1e21_V_per_m2": -1.12, "asymmetry": 0.01, "Vzz_axis": "along c", "isotope": "69Ga", "quadrupole_coupling_size_MHz": 4.63, "highest_NQR_line_MHz": 2.32}, "Ga2": {"Vzz_1e21_V_per_m2": -11.2, "asymmetry": 0.45, "Vzz_axis": "along b", "isotope": "69Ga", "quadrupole_coupling_size_MHz": 46.5, "highest_NQR_line_MHz": 24.0}, "Ga3": {"Vzz_1e21_V_per_m2": -12.4, "asymmetry": 0.43, "Vzz_axis": "along b", "isotope": "69Ga", "quadrupole_coupling_size_MHz": 51.4, "highest_NQR_line_MHz": 26.5}}}, "structure": {"cell": {"a": 4.925, "b": 8.3, "c": 8.504}, "sites": [["Mg", "2a", 0, 0, 0], ["Co", "4h", 0, 0.2587, 0.5], ["Co", "8k", 0.25, 0.25, 0.25], ["Ga", "4g", 0, 0.3406, 0], ["Ga", "4i", 0, 0, 0.3425], ["Ga", "4j", 0.5, 0, 0.1802]], "relaxed_in": "r²SCAN", "starting_structure": "a calculated one from the Alexandria database"}, "ground_state": {"method": "r²SCAN", "program": "dft", "energy_above_hull_meV_per_atom": 29, "magnetic_order": "ferromagnetic"}, "notes_on_the_results": {"notes": ["By Löwdin's projections, Ga1's p orbital along the axis of Vzz holds 0.83 electrons, and the two across it 0.84 each on average; Ga2's p orbital along the axis of Vzz holds 1.00 electrons, and the two across it 0.72 each on average; Ga3's p orbital along the axis of Vzz holds 1.04 electrons, and the two across it 0.80 each on average. These counts move charge from anions to cations, so they compare only between sites with like neighbours, and to about 0.03 electron. In our tests such counts followed large changes of a gradient, but not always those of about 10%.", "At Mg, Co1 and Co2, a coarser mesh of k-points may change the gradient by up to a quarter, or by 0.04 × 10²¹ V/m² where it is small.", "Where the asymmetry is near 1, Vzz's sign and axis say little."]}, "run_times": {"this_property": ["r²SCAN single point with electric field gradients, 2 runs (13 atoms, spin-polarised): 84 s (500 k-points) and 2.1 min (1,215 k-points) on 16 vCPUs (Intel Xeon).", "r²SCAN single point (13 atoms, 576 k-points, spin-polarised): 1.7 min on 16 vCPUs (Intel Xeon).", "Together these used 83 vCPU-minutes."]}}